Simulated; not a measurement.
{"property": "formation energy and charge levels of a defect in a 2D semiconductor or insulator", "host": "monolayer HfSe₂ (1T)", "formula": "HfSe2", "defect": "an adatom of S", "symbol": "S_ad", "series": ["Adatoms on monolayer HfSe₂, with what is put in changing", "Monolayers with S as an adatom, with the host changing"], "method": "Plane-wave PAW DFT in our DFT code, on a free-standing monolayer that repeats only in its plane, with no symmetry and no vibrations. r²SCAN+rVV10 made 98 rough relaxations in a cell of 36 sites at one k-point, from different sites, remade bonds, random moves and net spins, and from the lowest neutral shapes among 120 relaxations in a learned potential. The search had no starts from the learned potential PET-MAD. In 3,051 other cases its starts gave a neutral form over 0.1 eV (4% of a typical gap) below the other first starts' in 1.0%, and such a form of another defect in 2.4%. That test covered only neutral states. r²SCAN+rVV10 relaxed the lowest few at each charge in the main cell of 108 sites at Γ, and HSE06, which has no dispersion here, relaxed the lowest few of those, and each charge's shape at the next. r²SCAN+rVV10 also tried HSE06's lowest. rev-vdW-DF2 relaxed only r²SCAN+rVV10's lowest, or failing that HSE06's. Each of these three functionals has its own lattice, which is held. Forces were brought under 0.025 eV/Å. The charges from −2 to +2 were tried. The screened hybrid is a single point on HSE06's structure. It is r²SCAN with a share of exact exchange that follows the sheet's calculated screening, from 8% at short range to 100% at long range. Spin–orbit coupling is only in the values that name it, which are single points with any moment along the normal. Each listed charge's lowest state in the main cell was tested by our DFT code's search for lower electronic states. A charged cell is corrected to a lone defect by our own form of the dielectric-slab correction (after Komsa and others, Phys. Rev. X 4, 031044), with r²SCAN+rVV10's static polarisabilities and the far atoms' potentials.", "lab_check_and_known_error": "This kind missed its lab check for levels, sites and ionisation energies, and passed it for the type of doping. The levels were measured by tunnelling in Mo and W dichalcogenides on substrates, while these sheets are free, and are themselves uncertain by 0.1 to 0.35 eV. With spin–orbit shifts added, HSE06's one-electron levels missed 21 measured depths by 0.30 eV on average (14% of the gap, against a mark of 10%), mostly by being shallower, and ordered 87% of clearly different pairs rightly. Its charge transition levels missed 12 by 0.29 eV (15%), the screened hybrid's by 0.27 (14%), and both ordered only 55% rightly. HSE06 had the measured type of doping in 24 of 26 cases, and the site, shape or spin in 10 of 14, some of them measured on thicker crystals, and two hosts' ionisation energies missed by 3% on average. Before doubtful measurements were set aside those were 25 of 29, 10 of 15 and, for three hosts, 6%. No formation energy was checked against a measurement. In r²SCAN+rVV10, and mostly in Mo and W dichalcogenides, a cell about twice as large moved formation energies and levels by 0.02 eV on average (under 1% of the mean energy or gap), though a shallow carrier's can move by 0.2. In that functional VASP repeated 49 formation energies to 0.02 eV on average (0.7% of their mean size), and 99 levels to under 0.01 eV (0.3% of the gap). In 59 cases from across this kind, a search with three times the starts found an HSE06 state that was over 0.1 eV lower (4% of a typical gap) at 10 of 195 charges, by up to 0.85 eV, though at none in a Mo or W dichalcogenide.", "definitions": "A defect counts as named while its guests stay near their sites and no other atom leaves its own by most of a bond. Other defects of the same atoms, such as swaps, weren't searched in full. Charge transition levels are thermodynamic, between the lowest shapes and spins found at each charge, and include the weakly screened energy of charging a sheet in vacuum. Of the band gaps, only the screened hybrid's and G₀W₀'s have that energy too, so a level just beyond another method's edge (a negative depth) can be inside a free sheet's gap. The screened hybrid's depths can be a few tenths of an eV too large, as its gap is mostly wider than G₀W₀'s and lacks spin–orbit coupling. A substrate or a dielectric would narrow the gap, and make donors and acceptors shallower. A carrier spreads over the cell if its mean weight on the outer half of the atoms is over 60% of that on all. A charge that is only such a carrier isn't counted, and a method that doesn't hold a charge has no value for its levels. A defect that is positive at mid-gap acts as a donor, and one that is negative as an acceptor, while a neutral one may still be a deep trap. There two charges are given where a level lies within 0.1 eV, and a neutral defect's spread carrier counts as given up. The screening length is 2π times the in-plane polarisability. One-electron levels are Kohn–Sham eigenvalues above that method's valence band, aligned by the far atoms with no charge correction. They're among the ten bands on either side of the last filled one, less those that spread over the cell. Without spin or spin–orbit coupling each holds two electrons. HSE06's solid reservoirs have r²SCAN+rVV10's cells, which are scaled to its own minimum unless they hold layers, chains or molecules. In a limit that is rich in one of the host's elements, the monolayer sets the other's, and no further compound is considered. A method in which the monolayer is unstable against its elements has no such limits. Heights count from the bent sheet, and nearest atoms are in Å from the defect's middle, with z along the normal. Moments are Hirshfeld's. A small v is a vacancy.", "notes": ["S_ad(-2) bends or strains the whole cell, so its energy depends on the cell's size.", "In HSE06 the charge -2 is stable over less than 0.15 eV, which is within the method's error."], "host_values": {"lattice_constants_Å": {"HSE06": [3.771], "r²SCAN+rVV10": [3.755], "rev-vdW-DF2": [3.75]}, "bonds_in_HSE06_Å": {"Hf–Se": [2.68]}, "band_gap_eV": {"HSE06": 1.36, "screened hybrid": 2.06, "r²SCAN+rVV10": 0.95, "rev-vdW-DF2": 0.57, "r²SCAN+rVV10 with spin–orbit coupling": 0.78, "G₀W₀ from r²SCAN, on HSE06's structure": 2.03}, "valence_band_from_the_vacuum_eV": {"HSE06": -6.14, "screened hybrid": -6.49, "r²SCAN+rVV10": -5.9, "rev-vdW-DF2": -5.69, "r²SCAN+rVV10 with spin–orbit coupling": -5.71}, "static_screening_length_in_r²SCAN+rVV10_Å": 133.8, "formation_energy_eV_per_formula_unit": {"HSE06": -4.65, "r²SCAN+rVV10": -4.4, "rev-vdW-DF2": -3.82}}, "formation_energy_when_neutral_eV": {"caution": "Some of these results are doubtful; see the notes after them.", "from α-S": {"HSE06": 0.7, "r²SCAN+rVV10": 0.76, "rev-vdW-DF2": 0.57}, "notes_on_the_results": {"caution": ["In HSE06 the neutral adatom has moved one of the sheet's atoms 1.3 Å off its site, so this isn't a plain adatom's value."]}}, "energy_released_as_the_free_neutral_atom_joins_the_sheet_eV": {"HSE06": 2.13, "r²SCAN+rVV10": 2.31, "rev-vdW-DF2": 2.58}, "charge_with_the_Fermi_level_at_mid_gap": {"HSE06": "0", "screened hybrid": "0", "r²SCAN+rVV10": "0", "rev-vdW-DF2": "0"}, "charges_stable_within_the_gap": {"HSE06": [0, -2], "screened hybrid": [0, -2]}, "charge_transition_levels": [{"transition": "(+2/+1)", "caution": "Some of these results are doubtful; see the notes after them.", "from_the_vacuum_eV": {"HSE06": -6.5, "screened hybrid": -6.6, "r²SCAN+rVV10": -6.55, "r²SCAN+rVV10 with spin–orbit coupling": -6.59}, "above_the_valence_band_eV": {"HSE06": -0.37, "screened hybrid": -0.11, "r²SCAN+rVV10": -0.65, "r²SCAN+rVV10 with spin–orbit coupling": -0.87}, "below_the_conduction_band_eV": {"HSE06": 1.73, "screened hybrid": 2.16, "r²SCAN+rVV10": 1.6, "r²SCAN+rVV10 with spin–orbit coupling": 1.65}, "notes_on_the_results": {"caution": ["At the charge +2 the carrier is lower when spread over the cell in HSE06 and r²SCAN+rVV10, where a higher state that holds it is counted. At the charge +1 the carrier is lower when spread over the cell in HSE06 and r²SCAN+rVV10, where a higher state that holds it is counted. At the charge +2 the same atoms were 0.3 eV lower as another defect, in HSE06, which isn't counted. In HSE06 the charge +1 is never the lowest (negative U)."]}}, {"transition": "(+1/0)", "caution": "Some of these results are doubtful; see the notes after them.", "from_the_vacuum_eV": {"HSE06": -6.59, "screened hybrid": -6.59, "r²SCAN+rVV10": -6.51, "r²SCAN+rVV10 with spin–orbit coupling": -6.45}, "above_the_valence_band_eV": {"HSE06": -0.45, "screened hybrid": -0.1, "r²SCAN+rVV10": -0.61, "r²SCAN+rVV10 with spin–orbit coupling": -0.73}, "below_the_conduction_band_eV": {"HSE06": 1.81, "screened hybrid": 2.15, "r²SCAN+rVV10": 1.56, "r²SCAN+rVV10 with spin–orbit coupling": 1.51}, "notes_on_the_results": {"caution": ["In HSE06 the neutral adatom has moved one of the sheet's atoms 1.3 Å off its site, so this isn't a plain adatom's value. At the charge +1 the carrier is lower when spread over the cell in HSE06 and r²SCAN+rVV10, where a higher state that holds it is counted. In HSE06 the charge +1 is never the lowest (negative U)."]}}, {"transition": "(0/-1)", "caution": "Some of these results are doubtful; see the notes after them.", "from_the_vacuum_eV": {"HSE06": -4.25, "screened hybrid": -4.29, "r²SCAN+rVV10": -4.34, "rev-vdW-DF2": -4.65, "r²SCAN+rVV10 with spin–orbit coupling": -4.33}, "above_the_valence_band_eV": {"HSE06": 1.89, "screened hybrid": 2.2, "r²SCAN+rVV10": 1.56, "rev-vdW-DF2": 1.04, "r²SCAN+rVV10 with spin–orbit coupling": 1.39}, "below_the_conduction_band_eV": {"HSE06": -0.53, "screened hybrid": -0.14, "r²SCAN+rVV10": -0.61, "rev-vdW-DF2": -0.47, "r²SCAN+rVV10 with spin–orbit coupling": -0.6}, "notes_on_the_results": {"caution": ["In HSE06 the neutral adatom has moved one of the sheet's atoms 1.3 Å off its site, so this level may join two forms. In rev-vdW-DF2 a carrier spreads over the cell, unlike in HSE06. At the charge -1 the carrier is lower when spread over the cell in HSE06 and r²SCAN+rVV10, where a higher state that holds it is counted. In HSE06 the charge -1 is never the lowest (negative U)."]}}, {"transition": "(-1/-2)", "caution": "Some of these results are doubtful; see the notes after them.", "from_the_vacuum_eV": {"HSE06": -5.35, "screened hybrid": -5.37, "r²SCAN+rVV10": -5.27, "rev-vdW-DF2": -5.16, "r²SCAN+rVV10 with spin–orbit coupling": -5.25}, "above_the_valence_band_eV": {"HSE06": 0.79, "screened hybrid": 1.12, "r²SCAN+rVV10": 0.62, "rev-vdW-DF2": 0.53, "r²SCAN+rVV10 with spin–orbit coupling": 0.46}, "below_the_conduction_band_eV": {"HSE06": 0.57, "screened hybrid": 0.93, "r²SCAN+rVV10": 0.33, "rev-vdW-DF2": 0.04, "r²SCAN+rVV10 with spin–orbit coupling": 0.32}, "notes_on_the_results": {"caution": ["In rev-vdW-DF2 a carrier spreads over the cell, unlike in HSE06. At the charge -1 the carrier is lower when spread over the cell in HSE06 and r²SCAN+rVV10, where a higher state that holds it is counted. In HSE06 the charge -1 is never the lowest (negative U)."]}}, {"transition": "(+2/0)", "caution": "Some of these results are doubtful; see the notes after them.", "from_the_vacuum_eV": {"HSE06": -6.55, "screened hybrid": -6.59, "r²SCAN+rVV10": -6.53, "rev-vdW-DF2": -6.45, "r²SCAN+rVV10 with spin–orbit coupling": -6.52}, "above_the_valence_band_eV": {"HSE06": -0.41, "screened hybrid": -0.1, "r²SCAN+rVV10": -0.63, "rev-vdW-DF2": -0.75, "r²SCAN+rVV10 with spin–orbit coupling": -0.8}, "below_the_conduction_band_eV": {"HSE06": 1.77, "screened hybrid": 2.16, "r²SCAN+rVV10": 1.58, "rev-vdW-DF2": 1.32, "r²SCAN+rVV10 with spin–orbit coupling": 1.58}, "notes_on_the_results": {"caution": ["In HSE06 the neutral adatom has moved one of the sheet's atoms 1.3 Å off its site, so this level may join two forms. At the charge +2 the carrier is lower when spread over the cell in HSE06 and r²SCAN+rVV10, where a higher state that holds it is counted. At the charge +2 the same atoms were 0.3 eV lower as another defect, in HSE06, which isn't counted."]}}, {"transition": "(0/-2)", "caution": "Some of these results are doubtful; see the notes after them.", "from_the_vacuum_eV": {"HSE06": -4.8, "screened hybrid": -4.83, "r²SCAN+rVV10": -4.8, "rev-vdW-DF2": -4.91, "r²SCAN+rVV10 with spin–orbit coupling": -4.79}, "above_the_valence_band_eV": {"HSE06": 1.34, "screened hybrid": 1.66, "r²SCAN+rVV10": 1.09, "rev-vdW-DF2": 0.79, "r²SCAN+rVV10 with spin–orbit coupling": 0.92}, "below_the_conduction_band_eV": {"HSE06": 0.02, "screened hybrid": 0.39, "r²SCAN+rVV10": -0.14, "rev-vdW-DF2": -0.22, "r²SCAN+rVV10 with spin–orbit coupling": -0.14}, "notes_on_the_results": {"caution": ["In HSE06 the neutral adatom has moved one of the sheet's atoms 1.3 Å off its site, so this level may join two forms."]}}], "agreement_of_the_methods": "HSE06, r²SCAN+rVV10 and rev-vdW-DF2 agree on the sign of the formation energy from the elements, and span 0.19 eV, or 25% of the largest. HSE06, screened hybrid, r²SCAN+rVV10 and rev-vdW-DF2 agree on its charge at mid-gap. From the vacuum, the 3 functionals' (+2/+1) levels span 0.10 eV, or 7% of HSE06's gap. From the vacuum, the 3 functionals' (+1/0) levels span 0.08 eV, or 6% of HSE06's gap. From the vacuum, the 4 functionals' (0/-1) levels span 0.40 eV, or 29% of HSE06's gap. From the vacuum, the 4 functionals' (-1/-2) levels span 0.21 eV, or 15% of HSE06's gap. From the vacuum, the 4 functionals' (+2/0) levels span 0.14 eV, or 10% of HSE06's gap. From the vacuum, the 4 functionals' (0/-2) levels span 0.11 eV, or 8% of HSE06's gap.", "states": [{"charge": 2, "method": "HSE06", "net_spin_μB": 0, "structure": "One S lies 1.05 Å beyond the sheet's outer plane of atoms, bridging two atoms, with 2 Se at 2.24 Å and 1 Hf at 2.58 Å.", "Bader_charges_e": ["S -0.28"], "one_electron_levels_in_the_gap_eV": {"HSE06": ["1.00: empty, 51% on Se, 29% on Hf, 19% on S"], "r²SCAN+rVV10 with spin–orbit coupling": ["0.27 (×2): empty"]}, "charge_correction_eV": 1.81, "nearest_atoms": ["S 0.00 0.00 2.69", "Se 1.96 -0.64 1.80", "Se -1.96 -0.64 1.80", "Hf 0.00 0.88 0.26", "Se 0.00 3.13 1.62", "Se 0.00 -3.75 1.55"]}, {"charge": 1, "method": "HSE06", "net_spin_μB": 1, "structure": "One Se lies 0.80 Å outwards and 1.23 Å sideways from a site of Se, with 1 S at 2.18 Å and 1 Hf at 2.70 Å. From it, that site's other neighbours are 2 Hf at 3.86 and 3.88 Å. One S lies 0.34 Å outwards and 0.90 Å sideways from a site of Se, with 1 Se at 2.18 Å and 2 Hf at 2.68 Å. The sheet bends by 0.2 Å across the cell.", "largest_moments_μB": ["Se 0.53", "S 0.09", "Se 0.08", "Se 0.08"], "Bader_charges_e": ["Se -0.02", "S -0.72"], "one_electron_levels_in_the_gap_eV": {"HSE06": ["0.56: down, empty, 74% on Se, 17% on Hf, 9% on S"], "r²SCAN+rVV10 with spin–orbit coupling": ["0.03: empty"]}, "charge_correction_eV": 0.47, "nearest_atoms": ["Se 0.92 0.54 2.50", "S -0.92 -0.54 2.03", "Hf -2.15 0.98 0.20", "Hf -0.22 -2.37 0.19", "Hf 1.97 1.12 0.08", "Se 1.88 3.33 1.67", "Se 3.83 -0.05 1.67", "Se -2.17 -3.46 1.64", "Se -4.07 -0.16 1.64", "Se -0.13 1.98 -1.24", "Se 1.66 -1.12 -1.24", "Se -2.00 -1.16 -1.40", "Se -2.02 3.16 1.71", "Se 1.73 -3.34 1.71", "Hf -3.98 -2.31 0.01"], "next_states_found": [{"higher_by_eV": {"HSE06": 0.1}, "net_spin_μB": 1, "structure": "One S lies 0.90 Å beyond the sheet's outer plane of atoms, with 1 Se at 2.16 Å and 1 Hf at 2.55 Å. Of the host's atoms, these have drawn apart: Hf–Se from 2.68 to 3.65 Å. The sheet bends by 0.2 Å across the cell."}]}, {"charge": 0, "method": "HSE06", "net_spin_μB": 0, "structure": "One Se lies 0.58 Å outwards and 1.11 Å sideways from a site of Se, with 1 S at 2.22 Å and 2 Hf at 2.71 and 2.75 Å. From it, that site's other neighbours are 1 Hf at 4.01 Å. One S lies 0.45 Å outwards and 1.13 Å sideways from a site of Se, with 1 Se at 2.22 Å and 2 Hf at 2.57 and 2.60 Å. The sheet bends by 0.3 Å across the cell.", "Bader_charges_e": ["Se -0.38", "S -0.73"], "one_electron_levels_in_the_gap_eV": {"HSE06": [], "r²SCAN+rVV10 with spin–orbit coupling": []}, "nearest_atoms": ["Se -0.56 -0.95 2.37", "S 0.48 1.01 2.25", "Hf -1.62 0.95 0.70", "Hf 2.08 1.18 0.24", "Hf 0.03 -2.43 0.18", "Se 2.09 3.44 1.71", "Se -1.91 -3.52 1.71", "Se -1.82 3.40 1.83", "Se 1.86 -1.07 -1.17", "Se -3.85 -0.12 1.83", "Se -1.75 -1.04 -1.17", "Se 0.03 2.04 -1.18", "Se 2.00 -3.43 1.72", "Se 3.94 -0.03 1.74", "Hf 0.09 4.34 0.16", "Hf -3.72 -2.24 0.17"]}, {"charge": -1, "method": "HSE06", "net_spin_μB": 1, "structure": "One S lies 0.49 Å beyond the sheet's outer plane of atoms, in a hollow, with 1 Se at 2.51 Å and 3 Hf at 2.54 (×2) and 2.90 Å. The sheet bends by 0.4 Å across the cell.", "largest_moments_μB": ["S 0.26", "Se 0.20", "Hf 0.08", "Hf 0.08"], "Bader_charges_e": ["S -0.81"], "one_electron_levels_in_the_gap_eV": {"HSE06": ["0.21: up, filled, 67% on Se, 19% on Hf, 13% on S", "0.96: down, empty, 44% on Se, 36% on Hf, 20% on S"], "r²SCAN+rVV10 with spin–orbit coupling": ["0.32: empty"]}, "charge_correction_eV": 0.43, "nearest_atoms": ["S 0.00 0.00 2.42", "Se 0.00 -2.48 2.00", "Hf 1.77 -0.75 0.75", "Hf -1.77 -0.75 0.75", "Se 2.28 1.68 1.96", "Se -2.28 1.68 1.96", "Hf 0.00 2.34 0.71", "Se 0.00 0.27 -0.98"]}, {"charge": -2, "method": "HSE06", "net_spin_μB": 0, "structure": "One S lies 0.47 Å beyond the sheet's outer plane of atoms, in line with a site of Se on the sheet's far side along the normal, with 3 Hf at 2.56 Å. The sheet bends by 0.5 Å across the cell.", "Bader_charges_e": ["S -1.01"], "one_electron_levels_in_the_gap_eV": {"HSE06": [], "r²SCAN+rVV10 with spin–orbit coupling": []}, "charge_correction_eV": 1.76, "nearest_atoms": ["S 0.00 0.00 2.49", "Hf 0.00 2.01 0.91", "Hf 1.75 -1.01 0.91", "Hf -1.75 -1.01 0.91", "Se 2.40 1.38 2.04", "Se -2.40 1.38 2.04", "Se 0.00 -2.77 2.05", "Se 0.00 -0.01 -0.86"]}], "lowest_neutral_shapes_of_the_search": [{"method": "r²SCAN+rVV10, roughly, in the small cell", "above_the_lowest_eV": 0.0, "net_spin_μB": 0, "structure": "One Se lies 0.57 Å outwards and 1.11 Å sideways from a site of Se, with 1 S at 2.22 Å and 2 Hf at 2.69 and 2.75 Å. From it, that site's other neighbours are 1 Hf at 3.99 Å. One S lies 0.43 Å outwards and 1.13 Å sideways from a site of Se, with 1 Se at 2.22 Å and 2 Hf at 2.57 and 2.60 Å."}, {"method": "r²SCAN+rVV10, roughly, in the small cell", "above_the_lowest_eV": 0.27, "net_spin_μB": 0, "structure": "One S lies 1.25 Å beyond the sheet's outer plane of atoms, bridging two atoms, with 1 Se at 2.19 Å and 1 Hf at 2.46 Å."}, {"method": "r²SCAN+rVV10, roughly, in the small cell", "above_the_lowest_eV": 0.95, "net_spin_μB": 0, "structure": "One S lies 2.05 Å beyond the sheet's outer plane of atoms, in line with a site of Se along the normal, with 1 Se at 2.12 Å."}], "run_times": ["r²SCAN+rVV10 single point in our DFT code (36 atoms): 17 s on 4 vCPUs (AMD EPYC).", "r²SCAN+rVV10 rough relaxations of the search, up to eight in turn, in our DFT code, 16 runs (37 atoms): 78 to 1,052 s each on 4 vCPUs (AMD EPYC 9755).", "relaxations with a learned potential, and not DFT (37 atoms): 5 s on one shared H100.", "r²SCAN+rVV10 single point in our DFT code, 7 runs (108 to 109 atoms): 53 to 226 s each on 16 vCPUs (AMD EPYC, AMD EPYC 9755, Intel Xeon 6975P-C).", "r²SCAN+rVV10 relaxation in our DFT code, 13 runs (109 atoms): 227 to 1,237 s each on 16 vCPUs (AMD EPYC 9755, Intel Xeon 6975P-C, Intel Xeon Platinum 8488C).", "HSE06 single point in our DFT code (108 atoms): 14 s on one H200.", "HSE06 relaxation in our DFT code, 18 runs (109 atoms): 19 to 79 s each on one H100.", "HSE06 search for a lower electronic state in our DFT code, 6 runs (109 atoms): 46 to 65 s each on one H100.", "r²SCAN+rVV10 search for a lower electronic state in our DFT code, 5 runs (109 atoms): 508 to 666 s each on 16 vCPUs (AMD EPYC 9755, Intel Xeon 6975P-C).", "screened hybrid single point in our DFT code (108 atoms): 35 s on one H200.", "screened hybrid single point with a search for a lower electronic state in our DFT code, 5 runs (109 atoms): 58 to 143 s each on one H100.", "rev-vdW-DF2 single point in our DFT code (108 atoms): 38 s on 16 vCPUs (AMD EPYC).", "rev-vdW-DF2 relaxation with a search for a lower electronic state in our DFT code, 5 runs (109 atoms): 140 to 829 s each on 16 vCPUs (AMD EPYC 9755, Intel Xeon 6975P-C).", "r²SCAN+rVV10 spin–orbit single point in our DFT code (108 atoms): 21 s on one H100.", "r²SCAN+rVV10 spin–orbit single point with a search for a lower electronic state in our DFT code, 5 runs (109 atoms): 27 to 56 s each on one H100."]}